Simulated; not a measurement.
{"material": "amorphous Si₅₈Al₁₆Ti₁₅B₁₁ oxide", "nominal_atomic_percent": {"Al": 5.58, "B": 3.84, "O": 65.1, "Si": 20.24, "Ti": 5.24}, "how_its_cells_were_made": "The learned potential PET-MAD-S 1.6 cooled 6 melts of about 100 atoms (starting temperature 4300 to 4500 K) at 120 K/ps, with its pressure corrected to DFT's, to 45% of their starting temperature, and then to 300 K in a few ps. VASP, in r²SCAN+rVV10 without spin, then relaxed each glass's atoms and volume at 0 K. Springs kept the hot anions from pairing. So fast a quench leaves more disorder than a real glass has, and the composition may really crystallise or unmix.", "cell": "Number 4 of 6. One cell's values scatter about the glass's.", "atoms_in_the_cell": {"Al": 6, "B": 4, "O": 65, "Si": 20, "Ti": 5}, "structure": {"method": "A learned potential's quench, last relaxed in r²SCAN+rVV10 by our DFT code.", "cubic_cell_side_angstrom": 11.177, "positions_angstrom": {"Al": [[9.76, 1.59, 2.84], [10.4, 2.12, 6.24], [7.54, 5.05, 3.54], [6.81, 9.48, 4.85], [0.52, 10.86, 8.12], [8.4, 0.84, 5.01]], "B": [[0.86, 6.27, 3.92], [0.52, 5.37, 10.41], [8.53, 5.46, 0.71], [3.21, 10.68, 7.61]], "O": [[4.96, 0.3, 1.61], [5.93, 5.92, 3.75], [3.27, 10.16, 3.07], [7.01, 1.86, 5.46], [7.86, 8.72, 11.14], [6.73, 7.83, 5.33], [2.29, 9.23, 5.34], [4.37, 10.35, 8.24], [2.88, 11.12, 10.96], [4.75, 1.64, 10.59], [4.5, 3.02, 1.82], [10.29, 6.22, 6.68], [2.06, 10.14, 7.94], [3.59, 4.37, 4.26], [4.1, 7.51, 4.63], [4.64, 2.84, 6.15], [7.94, 2.5, 9.19], [5.05, 0.92, 3.98], [6.5, 0.7, 7.83], [1.52, 4.04, 1.78], [8.1, 5.44, 1.98], [10.64, 3.77, 6.14], [0.59, 1.05, 6.85], [6.68, 4.83, 8.91], [0.08, 6.01, 9.27], [10.31, 2.87, 1.85], [5.83, 6.91, 10.43], [8.98, 7.38, 8.55], [8.99, 1.36, 7.0], [1.3, 6.53, 2.65], [4.19, 5.73, 8.86], [3.1, 7.35, 7.04], [6.42, 3.65, 3.32], [3.6, 5.65, 1.76], [1.47, 6.01, 0.03], [7.97, 1.35, 3.14], [3.28, 0.53, 6.61], [0.53, 0.42, 9.66], [8.56, 4.99, 4.91], [1.6, 0.37, 4.49], [5.21, 5.93, 6.38], [5.28, 10.03, 10.74], [9.21, 4.68, 8.48], [10.24, 8.85, 10.29], [10.92, 5.55, 4.15], [1.57, 6.74, 5.0], [6.71, 9.17, 8.46], [6.71, 2.36, 0.9], [9.96, 8.65, 1.69], [1.16, 1.78, 0.58], [9.3, 6.52, 0.24], [0.72, 9.39, 3.23], [9.97, 1.59, 4.62], [8.24, 10.35, 5.09], [10.46, 9.74, 7.67], [10.14, 0.02, 2.35], [2.92, 4.73, 6.82], [8.55, 11.01, 9.15], [0.08, 4.11, 10.79], [5.13, 4.32, 10.87], [5.72, 10.34, 6.07], [8.22, 4.46, 10.99], [2.1, 2.65, 5.5], [5.91, 9.7, 3.36], [0.76, 10.27, 0.78]], "Si": [[5.26, 2.86, 0.35], [1.97, 5.58, 1.53], [4.43, 0.15, 0.04], [3.33, 3.67, 5.7], [1.92, 1.11, 5.87], [5.48, 5.46, 9.78], [3.87, 5.95, 7.31], [9.38, 8.13, 0.29], [5.89, 10.34, 7.69], [1.29, 0.32, 11.06], [8.06, 4.11, 9.41], [2.74, 7.7, 5.49], [8.08, 1.12, 8.35], [1.95, 10.05, 3.99], [10.07, 5.12, 5.49], [5.53, 6.84, 5.05], [0.42, 3.18, 0.94], [10.95, 9.9, 2.0], [4.77, 10.73, 3.05], [9.96, 6.11, 8.26]], "Ti": [[5.48, 1.27, 5.86], [4.63, 4.63, 2.85], [9.26, 9.22, 8.81], [6.36, 1.97, 2.64], [6.33, 8.64, 10.25]]}}, "density": {"method": "The volume that VASP's r²SCAN+rVV10 gave after the learned potential's quench.", "known_error": "It was 4% from the measured density (root mean square) in 45 oxide glasses and dense films.", "g_per_cm3": 2.43}, "thermal_conductivity": {"method": "Calculated by the harmonic theory of Allen and Feldman, in r²SCAN+rVV10 without spin, by our plane-wave PAW DFT code. That relaxed the cell's atoms again at its volume, to 0.003 eV/Å, and found its force constants by perturbation theory, at 500 eV and Γ. They were interpolated to 4×4×4 wavevectors, with the long-ranged forces of the Born charges. A mode's diffusivity sums its couplings to the others by the heat flux, and we gave that sum's delta function a Gaussian's standard deviation of 1.5 meV, which is four spacings of the lower half of the modes. The modes have Bose–Einstein statistics, and the structure is frozen at every temperature. Anharmonicity, the long free paths of sound waves, any electrons' heat and a film's interfaces are left out.", "known_error": "It usually reads low, and it failed its check on films. For about 55 bulk oxide glasses at room temperature, it gave a median 0.8 of the measured value, and 0.65 to 1.1 for eight in ten. About a quarter of those were measured as diffusivities, which we multiplied by our own heat capacities. For 19 oxide and nitride films the median was 0.8 too, but that range was 0.5 to 1.6, and it predicted the changes between one laboratory's films no better than assuming none. In–Zn and In–Ga–Zn oxides read 0.45 to 0.75, and no oxide of Hf or Zr could be checked. Other temperatures are nearly unchecked, and the cold values can be much lower still, as Si₃N₄'s was at 100 K.", "at_300_k_w_per_m_k": 0.803, "along_x_y_and_z_at_300_k_w_per_m_k": [0.751, 0.853, 0.805], "by_temperature_w_per_m_k": {"100 K": 0.411, "150 K": 0.562, "200 K": 0.667, "250 K": 0.745, "300 K": 0.803, "400 K": 0.883, "500 K": 0.933, "600 K": 0.966}}, "dielectric_response": {"method": "Perturbation theory in r²SCAN+rVV10 by our DFT code, on a shifted 2×2×2 mesh, with the ions' part from the harmonic modes at Γ. One soft mode can dominate that part in a cell.", "known_error": "These weren't themselves checked against measurements. In 356 oxide cells both constants were a median 2% above those of a method in VASP, whose static constant erred by about 25% against measured oxides. That one was 1.6 to 1.8 times too high for five of nine films with much La or Zr, and only 0.4 to 0.6 of the four highest measured constants, those of Nb₂O₅, SrTa₂O₆, LaLuO₃ and a bismuth borate.", "electronic_dielectric_constant": 2.47, "static_dielectric_constant": 5.12, "mean_born_charges_e": {"Al": 2.72, "B": 2.28, "O": -1.69, "Si": 3.33, "Ti": 3.62}}, "run_times": ["r²SCAN+rVV10 relaxation, perturbation theory with a field and Allen–Feldman sums in our DFT code (100 atoms): 411 s on 16 vCPUs (AMD EPYC)."]}